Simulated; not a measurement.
{"material": "P-6m2 NbN(10-10) on R-3m PtCoO₂(01-12)", "family": "joints between two conductors", "design": {"substrate": "PtCoO2", "film": "NbN P-6m2", "fit": 1}, "method": "One abrupt interface between two stoichiometric slabs in vacuum, at 0 K, with the film strained to the substrate. Indices are on the axes of each space group's standard setting. Each crystal was relaxed beforehand in r²SCAN+rVV10 in VASP. The learned potential PET-MAD ranked its faces and endings, and with D3 chose the arrangement, and but for magnetic metals and some other magnets set the film's thinning and inner displacements and each slab's far face, which DFT holds as they are. r²SCAN+rVV10 in our DFT code (PAW, 480 eV, dipole correction) relaxed up to 6 Å on each side of the interface, and the same atoms of each slab alone, for up to three pairs of endings. The values are those of the pair with the highest work of separation less the cost of its two cuts, which is the potential's less what the bare slabs gain in DFT.", "check_against_measurements": {"summary": "The works were compared with published values for 30 pairs. The 6 pairs of solid elements, whose values rest on estimated surface energies, were 0.27 J/m² off (root mean square), but the 24 of a metal on a carbide, nitride or boride, mostly measured as liquid drops and then raised by 28% (the median by which the solid metals' calculated surface energies exceed their liquids' measured surface tensions), were 1.3 J/m² too high on average, and their differences hardly beat predicting none (1.15 against 1.26 J/m²). The work functions of 41 faces, nearly all of elements, were 0.31 eV off, and 0.11 eV too low on average. Works between other compounds, and the distance, are unchecked. About a fifth of the library was added after this comparison: most of its magnets, ordered alloys and semimetals, every crystal of over 24 atoms, and those with Pr, Nd or a noble gas.", "properties": {"work of separation": {"bar": "missed, with an error in a change of 1.18 J/m², against a bar of 0.45 and 1.44 for predicting no change", "least_change_taken_as_resolved": "1.45 J/m²"}, "contact potential": {"bar": "missed, with an error in a change of 0.41 eV, against a bar of 0.30 and 0.82 for predicting no change", "least_change_taken_as_resolved": "0.45 eV"}}}, "warnings": ["Nothing tests how far the two crystals would react in time, or whether this interface could be grown. Other faces, endings or oxygen contents can give very different values."], "substrate": {"formula": "PtCoO2", "space_group": "R-3m", "lattice_lengths_A": [2.815, 2.815, 17.819], "face": "(01-12)", "cells_in_the_ending": 1, "outer_planes_before_relaxing": "O, PtCo at 0.5 Å, O at 1.1 Å, O at 2.4 Å", "on_the_relaxed_bare_face": "each element's outermost atom lies at a depth of 0.0 Å for O, 0.5 Å for Co and 0.6 Å for Pt", "bare_work_function_eV": 5.08}, "film": {"formula": "NbN", "space_group": "P-6m2", "lattice_lengths_A": [2.948, 2.948, 2.873], "face": "(10-10)", "cells_in_the_ending": 1, "outer_planes_before_relaxing": "N, Nb at 0.9 Å, N at 2.6 Å", "on_the_relaxed_bare_face": "each element's outermost atom lies at a depth of 0.0 Å for N and 0.6 Å for Nb", "note": "The lattice lengths are the unstrained crystal's, and the bare levels the strained film's.", "bare_work_function_eV": 5.41}, "fit": "2 cells of NbN(10-10) on 1 of PtCoO₂(01-12), with [0001] along [2-1-10], in 17.3 Å² and 40 atoms; the film is strained by +4.4% and −2.0% in the plane and −0.8% along its normal", "values": {"work_of_separation_J_per_m2": 2.71, "shortest_distance_across_A": 1.96, "contact_potential_eV": 0.33}, "standard_errors": {}, "definitions": {"work_of_separation_J_per_m2": "The energy to part the interface into two relaxed slabs, with the film still strained.", "shortest_distance_across_A": "The shortest distance between an atom of the substrate and one of the film.", "contact_potential_eV": "The film's work function less the substrate's, on the bare faces that join."}, "search": ["the learned potential PET-MAD, with D3's dispersion, relaxed 32 placings, and has a work of separation of 2.79 J/m² for this one", "PtCoO₂ ends, before relaxing and in one cell of its face, in O, PtCo at 0.5 Å, O at 1.1 Å, O at 2.4 Å", "NbN ends, before relaxing and in one cell of its face, in N, Nb at 0.9 Å, N at 2.6 Å"], "other_endings": [], "bonding": "shortest distance across 1.96 Å (N–Co, the film's atom first); contacts within 1.17 times their covalent radii and 0.7 Å of both atoms' shortest: N–Co 5.8 per nm² at 1.96 Å, Nb–O 5.8 per nm² at 2.16 Å, Nb–Pt 5.8 per nm² at 3.06 Å", "structure": {"cell_A": [[2.815, 0.0, 0.0], [0.0, 6.158, 0.0], [0.0, 0.0, 35.84]], "symbols": "O Co Pt O O Co Pt O O Co Pt O O Co Pt O O Co Pt O Nb N Nb N Nb N Nb N Nb N Nb N Nb N Nb N Nb N Nb N", "substrate_atoms": 20, "positions_from_the_learned_potential_A": [[1.41, 2.41, 6.6], [0.0, 3.49, 7.11], [1.41, 0.53, 7.16], [1.41, 4.72, 7.57], [0.0, 3.09, 8.92], [1.41, 4.24, 9.42], [2.81, 1.15, 9.46], [0.0, 5.38, 9.96], [1.41, 3.73, 11.25], [0.0, 4.87, 11.77], [1.41, 1.79, 11.77], [1.41, 6.02, 12.29], [2.81, 4.37, 13.58], [1.41, 5.52, 14.11], [2.82, 2.43, 14.08], [2.81, 0.49, 14.63], [1.4, 5.0, 15.93], [2.81, 6.14, 16.5], [1.41, 3.05, 16.35], [1.4, 1.13, 16.94], [1.39, 1.19, 29.24], [2.8, 2.73, 28.46], [1.39, 2.73, 26.76], [2.8, 4.27, 25.92], [1.39, 1.19, 24.22], [2.8, 2.73, 23.39], [1.4, 2.73, 21.68], [2.8, 4.28, 20.87], [1.4, 4.24, 19.14], [2.8, 2.78, 18.54], [1.39, 4.27, 29.24], [2.8, 5.81, 28.46], [1.39, 5.81, 26.76], [2.8, 1.19, 25.92], [1.39, 4.27, 24.22], [2.8, 5.81, 23.39], [1.4, 5.81, 21.68], [2.8, 1.18, 20.84], [1.4, 1.18, 19.07], [2.81, 5.73, 18.41]], "relaxed_positions_A": [[1.41, 2.41, 6.6], [0.0, 3.49, 7.11], [1.41, 0.53, 7.16], [1.41, 4.72, 7.57], [0.0, 3.09, 8.92], [1.41, 4.24, 9.42], [2.81, 1.15, 9.46], [0.0, 5.38, 9.96], [1.41, 3.73, 11.25], [0.0, 4.87, 11.77], [1.41, 1.79, 11.77], [1.41, 6.02, 12.29], [2.81, 4.36, 13.58], [1.41, 5.51, 14.12], [2.81, 2.42, 14.07], [2.81, 0.5, 14.64], [1.41, 5.0, 15.94], [2.81, 6.14, 16.52], [1.41, 3.04, 16.35], [1.4, 1.14, 16.94], [1.4, 1.2, 29.22], [2.81, 2.74, 28.45], [1.4, 2.74, 26.75], [2.81, 4.28, 25.91], [1.4, 1.2, 24.2], [2.81, 2.74, 23.37], [1.4, 2.74, 21.68], [2.81, 4.29, 20.87], [1.4, 4.25, 19.16], [2.81, 2.79, 18.59], [1.4, 4.28, 29.22], [2.81, 5.82, 28.45], [1.4, 5.82, 26.75], [2.81, 1.2, 25.91], [1.4, 4.28, 24.2], [2.81, 5.82, 23.37], [1.4, 5.83, 21.68], [2.81, 1.19, 20.83], [1.4, 1.18, 19.1], [2.81, 5.75, 18.44]], "largest_force_eV_per_A": 0.046}, "run_times": ["structure search with the learned potential PET-MAD and D3 (40 atoms): 124 s on 16 vCPUs (AMD EPYC).", "r²SCAN+rVV10 relaxation of a slab in our DFT code, 3 runs (20 to 40 atoms): 28 to 75 s each on 16 vCPUs (AMD EPYC, Intel Xeon).", "r²SCAN+rVV10 single point of a slab in our DFT code, 3 runs (20 to 40 atoms): 15 to 61 s each on 16 vCPUs (AMD EPYC)."]}